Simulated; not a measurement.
{"formula": "Fe3B", "space_group": "I-4", "property": "relaxed structure and formation energy", "method": {"name": "r²SCAN", "program": "dft", "known_error": "On magnetic metals in our tests, it missed measured formation enthalpies by 0.08 eV per atom and volumes by 2% on average."}, "notes": ["A learned potential took the relaxation's first steps, and DFT finished it. No distortion of lower symmetry was looked for, except any that an order of spins or orbitals brings, so the crystal may be unstable against one.", "The hull is built from a list of measured and predicted phases of these elements, in the same method. Most of those were relaxed by a learned potential and then loosely by DFT, which in a few left the potential's cell as it was.", "In our tests the cohesive energies of 22 transition metals missed by 0.4 eV per atom on average, and a compound carries its elements' errors in proportion.", "The states at the Fermi level are averaged over about 0.1 eV.", "A label such as Fe1 counts that element's sites, in the structure's order.", "The formation energy is relative to ferromagnetic bcc Fe and α-rhombohedral B.", "A real form can lie above another if it is made at high pressure or temperature. DFT can also misrank two forms, as r²SCAN puts rutile above anatase, and hcp Co above bcc.", "r²SCAN puts the magnetic metals Cr, Fe and Co too low in energy beside many of their compounds, so one that has been made can seem unstable, most of all where that element is among its competing phases. In our tests, the formation energies of CoSb, Co₂P, Zr₂Co, HfCo₂, FeGe, FeSi and Cr₃Si lay about 0.1 to 0.2 eV per atom above measured ones, but those of Pt's alloys with Cr or Fe (CrPt₃, FePt, FePt₃ and Fe₃Pt) lay about as far below.", "r²SCAN can give a metal moments that are too large, or that the real one lacks, and can choose the wrong order."], "values": {"formation_energy_eV_per_atom": -0.145, "energy_above_hull_meV_per_atom": 38, "cohesive_energy_eV_per_atom": 5.19, "band_gap_eV": 0.0, "states_at_fermi_level_per_eV_per_atom": 0.5, "unenhanced_sommerfeld_coefficient_mJ_per_K2_per_mol_of_atoms": 1.18, "density_g_per_cm3": 7.5, "volume_Å3_per_atom": 9.88, "magnetic_order": "ferromagnetic", "kind_of_order_is_decided_in_this_method": true, "net_moment_μB_per_formula_unit": 7.29, "dimensions_of_bonding": 3, "is_polar": false, "nearest_neighbours_Å": {"Fe–B": 2.12}, "neighbours": {"Fe1": "4 B at 2.16 to 2.23 Å and 10 Fe at 2.42 to 2.83 Å", "Fe2": "2 B at 2.13 and 2.25 Å and 12 Fe at 2.32 to 2.71 Å", "Fe3": "3 B (1 at 2.12, 1 at 2.20 and 1 at 2.40 Å) and 10 Fe at 2.45 to 2.71 Å", "B": "9 Fe at 2.12 to 2.40 Å"}, "lowest_mixture_of_other_formulas": [{"formula": "Fe2B", "space_group": "I4/mcm", "share_of_atoms": 0.75, "formation_energy_eV_per_atom": -0.243, "structure_is_from": "the Materials Project"}, {"formula": "Fe", "share_of_atoms": 0.25}], "energy_above_that_mixture_meV_per_atom": 38}, "measured": ["Measured: density 7.3 g/cm³ (tetragonal, theoretical density)."], "structure": {"cell": {"a": 8.605, "c": 4.268}, "sites": [["Fe", "8g", 0.0212, 0.1387, 0.2357], ["Fe", "8g", 0.0861, 0.6039, 1.0018], ["Fe", "8g", 0.1829, 0.7151, 0.511], ["B", "8g", 0.0346, 0.2069, 0.7329]], "relaxed_in": "r²SCAN", "before_relaxation": {"source": "a calculated one from the Materials Project", "space_group": "I-4", "cell": {"a": 8.582, "c": 4.246}, "sites": [["Fe", "8g", 0.0287, 0.1381, 0.2345], ["Fe", "8g", 0.0835, 0.6076, 0.9986], ["Fe", "8g", 0.1746, 0.7179, 0.5063], ["B", "8g", 0.0435, 0.2061, 0.7361]]}}, "notes_on_the_results": {"notes": ["Another structure of this formula, one from the Materials Project in space group Pnma, lies 16 meV per atom below the crystal. That structure has a formation energy of −0.161 eV per atom and 9.9 Å³ per atom, and is listed with 16 atoms in its primitive cell. On its own mesh of k-points, that structure's gap is zero in r²SCAN (a full calculation may find another magnetic order). The Materials Project or the COD lists a sample in that space group.", "The relaxed crystal is itself among the listed phases, one from the Materials Project, and the Materials Project or the COD lists a sample in its space group."]}, "run_times": {"relaxation_and_ground_state": ["r²SCAN single point, 2 runs (16 atoms): 45 s (320 k-points, light settings) and 54 s (81 k-points, spin-polarised) on 4 vCPUs.", "r²SCAN single point, 18 runs (spin-polarised): from 46 s (16 atoms, 320 k-points, light settings) to 3.2 min (32 atoms, 160 k-points, light settings) on 16 vCPUs, summing to 26 min.", "r²SCAN relaxation, 5 runs (spin-polarised): from 2.1 min (32 atoms, 108 k-points, 4 steps) to 14 min (32 atoms, 108 k-points, 10 steps) on 16 vCPUs, summing to 34 min.", "r²SCAN single point with band energies (16 atoms, 648 k-points, bands at 194 k-points, spin-polarised): 2.4 min on 16 vCPUs (AMD EPYC).", "Together these used 17 vCPU-hours."]}}